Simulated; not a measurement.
{"formula": "MnS2", "space_group": "Pa-3", "property": "effective masses", "method": {"name": "r²SCAN without spin–orbit coupling or phonons, as the bare bands' conductivity masses, averaged over each edge's carriers at 300 K", "program": "The DFT code and BoltzTraP2 26.3.1", "known_error": "We have no test on magnets, whose masses depend strongly on the functional."}, "notes": ["The distance to the next band is the least at one k-point, among the states within 0.1 eV of the edge.", "The masses are averaged over magnetic domains.", "The moments are held in their order, which a real crystal may have lost at 300 K. Another order, even of nearly the same energy, can halve or double a heavy mass.", "The remaining notes are on the crystal's structure and ground state.", "A real form can lie above another if it is made at high pressure or temperature. DFT can also misrank two forms, as r²SCAN puts rutile above anatase, and hcp Co above bcc.", "r²SCAN can choose the wrong magnetic order, or give one to a crystal that really has none."], "caution": "Some of these results are doubtful; see the notes after them.", "values": {"electron_mass_mₑ": 2.8, "electron_density_of_states_mass_mₑ": 8.1, "effective_density_of_conduction_states_at_300_K_per_cm3": 5.7e+20, "distance_to_the_next_conduction_band_of_its_spin_eV": 0.0, "hole_mass_mₑ": 0.98, "hole_density_of_states_mass_mₑ": 1.1, "effective_density_of_valence_states_at_300_K_per_cm3": 2.9e+19, "distance_to_the_next_valence_band_of_its_spin_eV": 0.24}, "structure": {"cell": {"a": 6.056}, "sites": [["Mn", "4a", 0, 0, 0], ["S", "8c", 0.4004, 0.4004, 0.4004]], "relaxed_in": "r²SCAN", "starting_structure": "a measured one from the Crystallography Open Database"}, "ground_state": {"method": "r²SCAN", "program": "dft", "energy_above_hull_meV_per_atom": 64, "magnetic_order": "antiferromagnetic"}, "notes_on_the_results": {"notes": ["Two bands of one spin meet at the conduction bottom.", "The gap of these bands, 1.08 eV, is well under HSE06's, 2.21, so their edges may be other states than the real ones, or have other shapes.", "The magnetic cell is twice as large as the crystal's primitive cell. That folds the bands, so the next band can be the same one, brought from another wavevector.", "The remaining notes are on the crystal's structure and ground state.", "The crystal lies 64 meV per atom above another structure of this formula, one built by analogy with a form of VS₂, in space group P-3m1.", "In its magnetic order, a distortion shifts atoms by up to 0.02 Å, which is averaged out in the structure that is given.", "Without a U, the gap in r²SCAN of a compound with moments on an open d shell can be several times too narrow."]}, "run_times": {"this_property": ["r²SCAN single point with band energies, 7 runs (24 atoms, 128 k-points, spin-polarised): from 19 s (bands at 1 k-point) to 7.5 min (bands at 216 k-points) on 16 vCPUs, summing to 19 min.", "BoltzTraP2, band interpolation and Boltzmann transport (24 atoms, 24 bands, 537 irreducible k-points): 23 s on 4 vCPUs (AMD EPYC).", "Together these used 5.2 vCPU-hours."]}}